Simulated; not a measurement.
{"formula": "LaInGe", "space_group": "P3m1", "property": "Bader charges", "method": {"name": "r²SCAN, with Bader's analysis of the density", "program": "our DFT code", "known_error": "In our tests on over 100 crystals, our DFT code's and VASP's mean charges of an element differed by 0.01 e in the median, and by about 0.3 e at most, in perchlorates, where our DFT code's match a calculation with all the electrons."}, "notes": ["A Bader charge is not an oxidation state: in a salt it's usually smaller, and in an alloy it also counts how the atoms share the space.", "Our own script averages the atoms' charges, and gives any maximum of the density on a bond between two like atoms of a non-metal or metalloid to those atoms.", "Electrons between the atoms, as in an electride, count as an atom's unless the density has a maximum there."], "structure": {"cell": {"a": 4.43, "c": 4.815}, "sites": [["La", "1a", 0, 0, 0], ["In", "1b", "1/3", "2/3", 0.4332], ["Ge", "1c", "2/3", "1/3", 0.6355]], "relaxed_in": "r²SCAN", "starting_structure": "a calculated one from the Alexandria database"}, "values": {"mean_charges_e": {"La": 1.44, "In": -0.37, "Ge": -1.08}, "mean_basin_volumes_Å3": {"La": 24.9, "In": 28.3, "Ge": 28.6}}, "ground_state": {"method": "r²SCAN", "program": "our DFT code", "energy_above_hull_meV_per_atom": 19, "magnetic_order": "none"}, "run_times": {"this_property": ["Our DFT code, r²SCAN single point with Bader charges (3 atoms, 3,150 k-points): 28 s on 4 vCPUs (AMD EPYC)."]}}